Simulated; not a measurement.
{"formula": "ScNiPt2", "space_group": "P4/mmm", "property": "orbital make-up of the electronic states", "method": {"name": "r²SCAN, with Löwdin's projections of the states", "program": "our DFT code", "known_error": "In our tests on 61 crystals, our DFT code and VASP agreed within 0.05 eV on a centre and 1 point on a share nine times in ten, but another choice of orbitals often changes a share by 10 to 60% of itself, and typically moves a centre by 0.1 eV, or by 0.3 for an early metal's d and 0.7 for a metal's p."}, "notes": ["Our DFT code projects the states on free atoms' orbitals, made orthogonal by Löwdin's method, and our own script averages over energy, so counts and shares are approximate.", "A shell's centre is the mean energy of the middle 80% of its filled states, over all its element's atoms, and its marks are the means around their 10% and 90% points. Its count includes its share of the bonds, so a formally empty shell has one too.", "Energies are from the Fermi level, and states are counted down to −12 eV, or −17 for Sc 3d. A shell may have gaps between its marks, so its centre is a mean and needn't be a level. Weight in a distant band can pull a mark far out, and the centre too.", "Densities of states are of both spins, and are converged to about 5%, except beside narrow peaks and in dips. Those at the Fermi level are averaged over about 0.1 eV, so beside a steep edge they take in its tail.", "The rest of the states lies in shells that aren't named, such as most elements' outer s, or in no orbital, as between the atoms. Most metals' empty p shells aren't projected on, so their neighbours' counts and shares take in part of that weight.", "The d shell of Sc is wide enough to take in part of the neighbours' states, so its weight in the filled states and at the Fermi level can be too high.", "These states are calculated without spin–orbit coupling, which would split Pt 5d.", "The remaining notes are on the crystal's structure and ground state.", "r²SCAN can give a metal moments that are too large, or that the real one lacks, and can choose the wrong order."], "structure": {"cell": {"a": 3.937, "c": 3.805}, "sites": [["Sc", "1a", 0, 0, 0], ["Ni", "1c", 0.5, 0.5, 0], ["Pt", "2e", 0, 0.5, 0.5]], "relaxed_in": "r²SCAN", "starting_structure": "a calculated one from the Alexandria database"}, "values": {"filled_shells": {"Sc 3d": {"electrons_per_atom": 1.9, "centre_eV": -3.05, "lower_mark_eV": -5.6, "upper_mark_eV": -0.6}, "Ni 3d": {"electrons_per_atom": 8.8, "centre_eV": -1.64, "lower_mark_eV": -3.6, "upper_mark_eV": -0.7}, "Pt 5d": {"electrons_per_atom": 9.0, "centre_eV": -3.62, "lower_mark_eV": -5.4, "upper_mark_eV": -1.4}}, "states_at_the_fermi_level_per_eV_per_atom": 0.51, "mean_states_per_eV_per_atom_in_ranges_from_the_fermi_level": {"−1.5 to 0 eV": 1.22, "−0.3 to 0 eV": 0.5, "0 to 0.3 eV": 0.53, "0 to 1.5 eV": 0.26}, "shares_at_the_fermi_level_percent": {"Ni 3d": 46, "Pt 5d": 32, "Sc 3d": 8, "the rest": 14}, "states_at_the_fermi_level_per_eV_per_atom_of_its_element": {"Sc 3d": 0.16, "Ni 3d": 0.95, "Pt 5d": 0.33}}, "ground_state": {"method": "r²SCAN", "program": "our DFT code", "energy_above_hull_meV_per_atom": 0, "magnetic_order": "ferromagnetic"}, "notes_on_the_results": {"notes": ["Within 1.5 eV of the Fermi level the density of states, per eV and atom and averaged over about 0.1 eV, is highest (2.00) at the lower end of that range. Within 1.5 eV of the Fermi level it is lowest (0.10) at +0.70 eV."]}, "run_times": {"this_property": ["Our DFT code, r²SCAN single point with density of states (4 atoms, 9×9×9 k-mesh, 17×17×17 k-mesh for the density of states, spin-polarised): 45 s on 4 vCPUs (AMD EPYC)."]}}